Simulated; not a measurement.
{"formula": "K2Zr(PO4)2", "space_group": "P-3", "property": "relaxed structure and formation energy", "method": {"name": "r²SCAN", "program": "dft", "known_error": "On oxides and halides in our tests, it missed measured formation enthalpies by 0.07 eV per atom and volumes by 1% on average. Its competing phases and elements may have used any of our builds. Put on one zero, their energies agreed within 0.13 meV per atom in nine of ten, but about one magnetic run in fifty ended in another state."}, "notes": ["A learned potential took the relaxation's first steps, and DFT finished it. No distortion of lower symmetry was looked for, except any that an order of spins or orbitals brings, so the crystal may be unstable against one.", "The hull is built from a list of measured and predicted phases of these elements, in the same method. Most of those were relaxed by a learned potential and then loosely by DFT, which in a few left the potential's cell as it was.", "In our tests the cohesive energies of 22 transition metals missed by 0.4 eV per atom on average, and a compound carries its elements' errors in proportion.", "A label such as O1 counts that element's sites, in the structure's order.", "The formation energy is relative to bcc K, ω-Zr (lower in r²SCAN than its usual form), black P (measured enthalpies usually start from red P or else from white P, which lies higher) and O₂ molecules.", "Our list of phases has no other structure of this formula, so none was compared.", "The relaxed crystal is itself among the listed phases, one from the Materials Project.", "The gap in r²SCAN is typically 20 to 30% too narrow, by our tests."], "structure": {"cell": {"a": 5.177, "c": 9.034}, "sites": [["K", "2d", "1/3", "2/3", 0.3491], ["Zr", "1a", 0, 0, 0], ["P", "2d", "1/3", "2/3", 0.8058], ["O", "2d", "1/3", "2/3", 0.6386], ["O", "6g", 0.0873, 0.3614, 0.8652]], "relaxed_in": "r²SCAN", "before_relaxation": {"source": "a calculated one from the Materials Project", "space_group": "P-3", "cell": {"a": 5.245, "c": 9.13}, "sites": [["K", "2d", "1/3", "2/3", 0.3496], ["Zr", "1a", 0, 0, 0], ["P", "2d", "1/3", "2/3", 0.8057], ["O", "2d", "1/3", "2/3", 0.6387], ["O", "6g", 0.0907, 0.3615, 0.8647]]}}, "values": {"formation_energy_eV_per_atom": -2.819, "energy_above_hull_meV_per_atom": 0, "cohesive_energy_eV_per_atom": 5.66, "band_gap_eV": 5.36, "gap_is_direct": false, "least_direct_gap_eV": 5.4, "density_g_per_cm3": 2.85, "volume_Å3_per_atom": 16.13, "magnetic_order": "none", "dimensions_of_bonding": 3, "is_polar": false, "nearest_neighbours_Å": {"P–O": 1.51, "Zr–O": 2.08, "K–O": 2.62}, "neighbours": {"K": "7 O (1 at 2.62, 3 at 2.86 and 3 at 2.99 Å)", "Zr": "6 O at 2.08 Å [ZrO₆ octahedron]", "P": "4 O (1 at 1.51 and 3 at 1.55 Å)", "O1": "1 P at 1.51 Å and 4 K (1 at 2.62 and 3 at 2.99 Å)", "O2": "1 P at 1.55 Å, 1 Zr at 2.08 Å (P–O–Zr 145°) and 1 K at 2.86 Å"}, "shortest_distances_of_other_pairs_Å": {"K–P": 3.3}, "lowest_mixture_of_other_formulas": [{"formula": "KZr2(PO4)3", "space_group": "R-3c", "share_of_atoms": 0.554, "formation_energy_eV_per_atom": -2.971, "structure_is_from": "the Materials Project"}, {"formula": "K4P2O7", "space_group": "C2", "share_of_atoms": 0.4, "formation_energy_eV_per_atom": -2.448, "structure_is_by_analogy": true}, {"formula": "ZrO2", "space_group": "P2_1/c", "share_of_atoms": 0.046, "formation_energy_eV_per_atom": -3.742, "structure_is_from": "the Materials Project"}], "energy_above_that_mixture_meV_per_atom": -22}, "notes_on_the_results": {"notes": ["Through its 6 O, Zr shares corners with 6 P. Through its 4 O, P shares corners with 3 Zr. That count leaves out K.", "No moments survive from a start with parallel spins.", "The band gap is indirect, from A to L. The least direct gap lies at a point near k = (0.03, 0.41, 0.31). Here k is in the reciprocal axes of the conventional cell."]}, "run_times": {"relaxation_and_ground_state": ["The learned potential PET-MAD, first guess at the structure, which DFT may not use (13 atoms): 12 s on 4 vCPUs (AMD EPYC).", "r²SCAN single point (13 atoms, 48 k-points, spin-polarised): 11 s on 4 vCPUs (Intel Xeon Platinum 8488C).", "r²SCAN single point (13 atoms, 196 k-points): 9 s on 16 vCPUs (AMD EPYC).", "r²SCAN relaxation (13 atoms, 48 k-points, 6 steps): 10 s on 4 vCPUs (AMD EPYC).", "r²SCAN single point with band energies, 3 runs (13 atoms, 48 k-points): from 10 s (bands at 53 k-points) to 11 s (bands at 38 k-points) on 4 vCPUs, summing to 31 s.", "Together these used 6.7 vCPU-minutes."]}}